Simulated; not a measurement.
{"formula": "AuSbF6", "space_group": "P-1", "property": "spin–orbit splittings at the band edges", "method": {"name": "r²SCAN with spin–orbit coupling", "program": "dft", "known_error": "In our tests on 11 semiconductors with no atom heavier than tellurium, r²SCAN's split-off energies were typically 5% under the measured ones (in Carrier and Wei, arXiv:cond-mat/0403409), while its gaps are usually too narrow, and its spin splittings have had only one test against measurement (Sakano et al., arXiv:1205.3005)."}, "notes": ["The bands, and so the gap, were made self-consistent with spin–orbit coupling, with no atom moved.", "The crystal has an inversion, which with time reversal keeps every level twofold, so no band's spins are split.", "Coordinates of k are in the reciprocal axes of the conventional cell.", "The remaining notes are on the crystal's structure and ground state.", "In our tests on compounds of Rh, Ir, Pd, Pt or Au with oxygen or a halogen, the gap in r²SCAN was typically 30 to 50% narrower than HSE06's, which may itself be too wide.", "With spin–orbit coupling a gap in r²SCAN is usually too narrow, so it needn't be nearer the real one than the gap without."], "caution": "The crystal's structure or ground state is in some doubt; see the notes after the results.", "structure": {"cell": {"a": 5.045, "b": 4.987, "c": 6.756, "alpha": 60.6, "beta": 76.05, "gamma": 62.41}, "sites": [["Au", "1a", 0, 0, 0], ["Sb", "1f", 0.5, 0, 0.5], ["F", "2i", 0.2156, 0.1073, 0.3084], ["F", "2i", 0.1811, 0.2103, 0.6747], ["F", "2i", 0.5232, 0.4157, 0.3031]], "relaxed_in": "r²SCAN", "starting_structure": "a calculated one, made by putting other elements into a structure from the Materials Project or the Crystallography Open Database and relaxing it with the learned potential PET-OMat"}, "values": {"r²SCAN_gap_without_the_coupling_eV": 1.84, "r²SCAN_gap_with_the_coupling_eV": 1.6, "valence_top_at": "zone-boundary point k = (0, 0.5, 0)", "conduction_bottom_at": "Γ", "valence_spin_splitting_meV": 0, "valence_spin_splitting_coefficient_α_eV_Å": 0, "conduction_spin_splitting_meV": 0, "conduction_spin_splitting_coefficient_α_eV_Å": 0}, "ground_state": {"method": "r²SCAN", "program": "dft", "energy_above_hull_meV_per_atom": 50, "magnetic_order": "none"}, "notes_on_the_results": {"notes": ["Without the coupling, neither edge is a threefold level that lies clear of the other bands, so no split-off energy is given.", "The remaining notes are on the crystal's structure and ground state.", "The crystal's relaxation moved far from the starting structure."]}, "run_times": {"this_property": ["r²SCAN+SOC single point with band energies (8 atoms, 75 k-points, with a search for the band edges over many further k-points): 11 s on 16 vCPUs (AMD EPYC)."]}}